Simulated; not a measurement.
{"formula": "C24H22N4O6", "space_group": "P-1", "property": "relaxed structure and formation energy", "method": {"name": "r²SCAN+rVV10", "program": "dft", "known_error": "On molecular and organic crystals with hydrogen in our tests, none with a Hubbard U, it put 14 formation energies 0.1 eV per atom below their measured enthalpies, and made volumes 5% too small, on average. Its competing phases and elements may have used any of our builds. Put on one zero, their energies agreed within 0.13 meV per atom in nine of ten, but about one magnetic run in fifty ended in another state."}, "notes": ["The hull is built from a list of measured and predicted phases of these elements, in the same method. Most of those were relaxed by a learned potential and then loosely by DFT, which in a few left the potential's cell as it was.", "The formation energy leaves out zero-point energy, which matters with so much hydrogen, and in our tests those of compounds rich in N–H bonds lay 0.06 to 0.19 eV per atom below their measured enthalpies.", "The cohesive energy is relative to free atoms, and not to free molecules.", "An organic compound can lie far above the hull and still keep, since its bonds change only over high barriers.", "The groups are judged by their atoms' distances, and leave out bonds to metals.", "A label such as C1 counts that element's sites, in the structure's order.", "The formation energy is relative to graphite, H₂ molecules, O₂ molecules and N₂ molecules.", "Our list of phases has no other structure of this formula, so none was compared.", "In a crystal of molecules, the gap in r²SCAN+rVV10 was typically 35 to 45% narrower than by G₀W₀ in our tests."], "values": {"formation_energy_eV_per_atom": -0.201, "energy_above_hull_meV_per_atom": 239, "cohesive_energy_eV_per_atom": 5.07, "band_gap_eV": 2.01, "gap_is_direct": false, "least_direct_gap_eV": 2.08, "density_g_per_cm3": 1.53, "volume_Å3_per_atom": 8.97, "magnetic_order": "none", "covalent_groups_of_non_metals_per_formula_unit": {"C10H8N2O2": 1, "C7H7NO2": 2}, "dimensions_of_bonding": 0, "is_polar": false, "nearest_neighbours_Å": {"H–O": 1.0, "H–N": 1.01, "C–H": 1.08, "C–O": 1.25, "O–N": 1.31, "C–C": 1.37}, "neighbours": {"C1 and C11": "3 C at 1.40 to 1.48 Å", "C2 and C5": "1 H at 1.08 Å, 1 N at 1.35 to 1.36 Å and 1 C at 1.37 Å (N–C–C 120 to 121°)", "C3, C4, C6, C7, C8 and C9": "1 H at 1.08 Å and 2 C at 1.37 to 1.40 Å (C–C–C 120 to 121°)", "C10": "1 O at 1.34 Å and 2 C at 1.40 Å", "C12": "1 O at 1.25 Å, 1 N at 1.34 Å and 1 C at 1.48 Å", "H1, H2, H3, H5, H6, H7, H9 and H10": "1 C at 1.08 Å", "H4 and H11": "1 N at 1.01 to 1.03 Å, facing 1 O at 1.81 to 2.00 Å (N–H···O 158 to 176°)", "H8": "1 O at 1.00 Å, facing 1 O at 1.59 Å (O–H···O 174°)", "O1": "1 N at 1.31 Å", "O2": "1 C at 1.25 Å", "O3": "1 H at 1.00 Å and 1 C at 1.34 Å", "N1": "1 O at 1.31 Å and 2 C at 1.35 and 1.36 Å", "N2": "2 H at 1.01 and 1.03 Å (119° apart) and 1 C at 1.34 Å"}, "lowest_mixture_of_other_formulas": [{"formula": "C", "share_of_atoms": 0.42}, {"formula": "NH3·H2O", "space_group": "Pbca", "share_of_atoms": 0.375, "formation_energy_eV_per_atom": -0.675}, {"formula": "(NH4)2CO3·H2O", "space_group": "Pnma", "share_of_atoms": 0.152, "formation_energy_eV_per_atom": -0.855, "structure_is_from": "OQMD"}, {"formula": "H2O", "space_group": "R-3", "share_of_atoms": 0.054, "formation_energy_eV_per_atom": -1.067, "structure_is_from": "the Materials Project"}], "energy_above_that_mixture_meV_per_atom": 239}, "structure": {"cell": {"a": 5.559, "b": 9.122, "c": 10.744, "alpha": 67.89, "beta": 84.58, "gamma": 86.18}, "sites": [["C", "2i", 0.0079, 0.0358, 0.05], ["C", "2i", 0.1577, 0.9107, 0.7544], ["C", "2i", 0.1719, 0.9824, 0.8451], ["C", "2i", 0.2049, 0.1253, 0.0468], ["C", "2i", 0.2134, 0.1972, 0.138], ["C", "2i", 0.256, 0.342, 0.5576], ["C", "2i", 0.2714, 0.4019, 0.657], ["C", "2i", 0.3378, 0.7274, 0.2959], ["C", "2i", 0.3508, 0.7881, 0.3952], ["C", "2i", 0.4453, 0.2468, 0.5301], ["C", "2i", 0.475, 0.3688, 0.7318], ["C", "2i", 0.4959, 0.4261, 0.8422], ["H", "2i", 0.0966, 0.3668, 0.5012], ["H", "2i", 0.1199, 0.4728, 0.6776], ["H", "2i", 0.1805, 0.7525, 0.2381], ["H", "2i", 0.2063, 0.5831, 0.7873], ["H", "2i", 0.204, 0.8599, 0.4191], ["H", "2i", 0.2914, 0.9177, 0.6724], ["H", "2i", 0.3277, 0.0536, 0.8309], ["H", "2i", 0.2815, 0.2202, 0.3893], ["H", "2i", 0.3559, 0.1436, 0.972], ["H", "2i", 0.358, 0.271, 0.1376], ["H", "2i", 0.3283, 0.5661, 0.9379], ["O", "2i", 0.0342, 0.256, 0.3176], ["O", "2i", 0.3424, 0.6292, 0.0779], ["O", "2i", 0.4364, 0.1866, 0.4347], ["N", "2i", 0.0316, 0.1809, 0.2349], ["N", "2i", 0.3311, 0.5344, 0.8555]], "relaxed_in": "r²SCAN+rVV10", "before_relaxation": {"source": "a measured one from the Crystallography Open Database", "space_group": "P-1", "cell": {"a": 5.692, "b": 9.482, "c": 10.751, "alpha": 69.89, "beta": 84.23, "gamma": 84.97}, "sites": [["C", "2i", 0.0054, 0.0369, 0.0499], ["C", "2i", 0.1492, 0.9135, 0.7516], ["C", "2i", 0.16, 0.9846, 0.8419], ["C", "2i", 0.1843, 0.1291, 0.0434], ["C", "2i", 0.1889, 0.1997, 0.1348], ["C", "2i", 0.2519, 0.3423, 0.5575], ["C", "2i", 0.2691, 0.4019, 0.6557], ["C", "2i", 0.356, 0.7294, 0.2976], ["C", "2i", 0.3704, 0.7893, 0.3958], ["C", "2i", 0.4316, 0.2461, 0.5304], ["C", "2i", 0.4656, 0.3673, 0.7306], ["C", "2i", 0.4883, 0.4251, 0.8411], ["H", "2i", 0.119, 0.3666, 0.5089], ["H", "2i", 0.1473, 0.4666, 0.6725], ["H", "2i", 0.2235, 0.7543, 0.2487], ["H", "2i", 0.234, 0.575, 0.797], ["H", "2i", 0.2482, 0.8533, 0.4131], ["H", "2i", 0.2621, 0.9304, 0.6799], ["H", "2i", 0.2809, 0.0488, 0.8307], ["H", "2i", 0.283, 0.211, 0.4], ["H", "2i", 0.3042, 0.1435, 0.9755], ["H", "2i", 0.3102, 0.2625, 0.1271], ["H", "2i", 0.342, 0.566, 0.926], ["O", "2i", 0.0225, 0.2531, 0.3193], ["O", "2i", 0.3601, 0.6309, 0.0793], ["O", "2i", 0.4216, 0.1839, 0.4355], ["N", "2i", 0.0214, 0.1797, 0.2349], ["N", "2i", 0.3346, 0.5336, 0.8541]]}}, "measured": ["Measured at an unlisted temperature: a = 5.692 Å, b = 9.482 Å, c = 10.751 Å, α = 69.89°, β = 84.23° and γ = 84.97° (Babu et al., Molecular Pharmaceutics, 2007; COD 1505211). The relaxed volume is 7.2% smaller. In the measured cell, the relaxed fractional coordinates put every atom but H within 0.15 Å of its measured place, and every H within 0.34 Å. A measured place of H is often rough, above all where it was found with X-rays, which hardly see H and put it too near the atom that it is bonded to."], "notes_on_the_results": {"notes": ["DFT reaches this structure both by itself and after a learned potential has taken the relaxation's first steps. No distortion of lower symmetry was looked for, except any that an order of spins or orbitals brings, so the crystal may be unstable against one.", "Its volume ends 7% smaller than in the measured structure from which it began. The calculation leaves out thermal and zero-point expansion.", "The strongest bonds, judged by their lengths, form separate C₁₀H₈O₂N₂ and C₇H₇O₂N groups, and the shortest contact between those is H–O at 1.59 Å. Between atoms other than H it is O–O at 2.59 Å.", "No moments survive from a start with parallel spins.", "The band gap is indirect, from Γ to the zone-boundary point k = (0.5, 0.5, 0.5). The least direct gap lies at the zone-boundary point k = (0.5, 0.5, 0). Here k is in the reciprocal axes of the conventional cell."]}, "run_times": {"relaxation_and_ground_state": ["The learned potential PET-MAD, first guess at the structure, which DFT may not use (56 atoms): 44 s on 4 vCPUs (AMD EPYC).", "r²SCAN+rVV10 single point, 2 runs (56 atoms, 24 k-points, spin-polarised): 14 to 36 s each on 16 vCPUs.", "r²SCAN+rVV10 relaxation, 5 runs (56 atoms): from 10 s (24 k-points, 2 steps) to 30 s (24 k-points, 13 steps) on 16 vCPUs (AMD EPYC), summing to 88 s.", "r²SCAN+rVV10 single point with band energies, 3 runs (56 atoms, 24 k-points): from 14 s (bands at 30 k-points) to 46 s (bands at 81 k-points) on 16 vCPUs (Intel Xeon), summing to 84 s.", "Together these used 62 vCPU-minutes."]}}